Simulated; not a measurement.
{"formula": "Fr2TlYF6", "space_group": "Fm-3m", "property": "relaxed structure and formation energy", "method": {"name": "r²SCAN", "program": "our DFT code", "known_error": "On oxides and halides in our tests, it missed measured formation enthalpies by 0.07 eV per atom and volumes by 1% on average."}, "notes": ["A learned potential took the relaxation's first steps, and DFT finished it. No distortion of lower symmetry was looked for, except any that an order of spins or orbitals brings, so the crystal may be unstable against one.", "The values with spin–orbit coupling rest on a further run, with no atom moved. All the others leave it out. In our tests on six compounds, our DFT code and VASP differed by 0.01 eV per atom on average in the coupling's effect on the formation energy.", "The hull is built from a list of measured and predicted phases of these elements, in the same method. Most of those were relaxed by a learned potential and then loosely by DFT, which in a few left the potential's cell as it was.", "Our list of phases has no other structure of this formula, so none was compared.", "Nearly all the compounds of Fr from which the hull is built are copies of like elements' compounds, so a missing competing phase is likelier than usual.", "Francium has no stable isotope, so this crystal is radioactive.", "The gap of a halide in r²SCAN is typically 25 to 35% too narrow, by our tests.", "With spin–orbit coupling a gap in r²SCAN is usually too narrow, so it needn't be nearer the real one than the gap without."], "values": {"formation_energy_eV_per_atom": -3.323, "energy_above_hull_meV_per_atom": 0, "band_gap_eV": 5.27, "gap_is_direct": false, "least_direct_gap_eV": 5.58, "density_g_per_cm3": 6.21, "volume_Å3_per_atom": 22.8, "magnetic_order": "none", "formation_energy_with_spin_orbit_eV_per_atom": -3.304, "band_gap_with_spin_orbit_eV": 5.04, "least_direct_gap_with_spin_orbit_eV": 5.23, "dimensions_of_bonding": 3, "is_polar": false, "nearest_neighbours_Å": {"Y–F": 2.17, "Tl–F": 2.68, "Fr–F": 3.44}, "neighbours": {"Fr": "12 F at 3.44 Å [FrF₁₂ cuboctahedron]", "Tl": "6 F at 2.68 Å [TlF₆ octahedron]", "Y": "6 F at 2.17 Å [YF₆ octahedron]", "F": "1 Y at 2.17 Å, 1 Tl at 2.68 Å and 4 Fr at 3.44 Å"}, "lowest_mixture_of_other_formulas": [{"formula": "Fr3YF6", "space_group": "P2_1/c", "share_of_atoms": 0.6, "formation_energy_eV_per_atom": -3.511, "structure_is_by_analogy": true}, {"formula": "TlF", "space_group": "Pbcm", "share_of_atoms": 0.2, "formation_energy_eV_per_atom": -1.882, "structure_is_from": "the Materials Project"}, {"formula": "FrY2F7", "space_group": "Cmmm", "share_of_atoms": 0.2, "formation_energy_eV_per_atom": -4.176, "structure_is_by_analogy": true}], "energy_above_that_mixture_meV_per_atom": -5}, "structure": {"cell": {"a": 9.698}, "sites": [["Fr", "8c", 0.25, 0.25, 0.25], ["Tl", "4a", 0, 0, 0], ["Y", "4b", 0.5, 0.5, 0.5], ["F", "24e", 0.2765, 0, 0]], "relaxed_in": "r²SCAN", "before_relaxation": {"source": "a guess, made by putting other elements into another crystal's structure, with its cell estimated from like compounds, by learned potentials and a fit to DFT's volumes", "space_group": "Fm-3m", "cell": {"a": 9.763}, "sites": [["Fr", "8c", 0.25, 0.25, 0.25], ["Tl", "4a", 0, 0, 0], ["Y", "4b", 0.5, 0.5, 0.5], ["F", "24e", 0.2754, 0, 0]]}}, "notes_on_the_results": {"notes": ["Through its 6 F, Tl shares corners with 6 Y. Through its 6 F, Y shares corners with 6 Tl. That count leaves out Fr.", "The formation energy is relative to bcc Fr (a calculated form, as the solid has never been made), hcp Tl, hcp Y (ferromagnetic in r²SCAN, unlike the real metal; the moments lower that metal by about 40 meV per Y atom) and F₂ molecules.", "The relaxed crystal is itself among the listed phases, one built by analogy with a form of Cs₂TlYF₆.", "No moments survive from a start with parallel spins.", "The band gap is indirect, from L to a point near k = (0.56, 0, 0). The least direct gap lies at a point near k = (0.51, 0.04, 0.04). Here k is in the reciprocal axes of the conventional cell."]}, "run_times": {"relaxation_and_ground_state": ["The learned potential PET-MAD, first guess at the structure, which DFT may not use (10 atoms): 11 s on 4 vCPUs (Intel Xeon).", "Our DFT code, r²SCAN single point, 3 runs (10 atoms): from 6 s (3×3×3 k-mesh) to 31 s (4×4×4 k-mesh, spin-polarised) on 4 vCPUs (Intel Xeon), summing to 50 s.", "Our DFT code, r²SCAN relaxation (10 atoms, 4×4×4 k-mesh, 5 steps): 44 s on 4 vCPUs (Intel Xeon).", "Our DFT code, r²SCAN single point with band energies, 3 runs (10 atoms, 4×4×4 k-mesh): from 12 s (bands at 21 k-points) to 17 s (bands at 17 k-points) on 4 vCPUs (Intel Xeon), summing to 44 s.", "Our DFT code, r²SCAN+SOC single point with band energies (10 atoms, 3×3×3 k-mesh, bands at 10 k-points): 58 s on 4 vCPUs (Intel Xeon).", "Our DFT code, r²SCAN+SOC single point with band energies (10 atoms, 3×3×3 k-mesh, with a search for the band edges over many further k-points): 54 s on 16 vCPUs (Intel Xeon).", "Together these used 28 vCPU-minutes."]}}